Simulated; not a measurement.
{"formula": "Ce3Au2Sb3", "space_group": "P6_3/mmc", "property": "altermagnetism and spin splitting", "method": {"name": "r²SCAN+rVV10", "program": "dft", "known_error": "Its classing of a given order agreed with a second analysis for all 137 antiferromagnets in our tests, so it is as sure as the calculated order and structure."}, "notes": ["The values leave out spin–orbit coupling.", "The remaining notes are on the crystal's structure and ground state.", "r²SCAN leaves the 4f electron of trivalent Ce at the Fermi level, which can make an insulator a metal. A partly filled 4f shell has several states in r²SCAN, and a calculation can end in one that is up to 0.1 eV per atom above the lowest.", "r²SCAN+rVV10 can give a metal moments that are too large, or that the real one lacks, and can choose the wrong order."], "caution": "The crystal's structure or ground state is in some doubt; see the notes after the results.", "structure": {"cell": {"a": 4.618, "c": 24.166}, "sites": [["Ce", "2c", "1/3", "2/3", 0.25], ["Ce", "4f", "1/3", "2/3", 0.0759], ["Au", "4e", 0, 0, 0.1884], ["Sb", "2a", 0, 0, 0], ["Sb", "4f", "1/3", "2/3", 0.6535]], "relaxed_in": "r²SCAN+rVV10", "starting_structure": "a calculated one from the Materials Project"}, "values": {"is_altermagnet": false, "largest_spin_moment_within_a_sphere_μB": 1.07}, "ground_state": {"method": "r²SCAN+rVV10", "program": "dft", "energy_above_hull_meV_per_atom": 6, "magnetic_order": "antiferromagnetic", "kind_of_order_is_decided_in_this_method": false}, "notes_on_the_results": {"notes": ["In the calculated order, spins are parallel out to 4.21 Å, and opposed in 2/3 of the Ce2–Ce2 pairs at 4.53 Å and in 2/3 of the Ce1–Ce1 pairs at 4.62 Å. An element's sites are numbered as they come in the structure. The real crystal's pattern can be another.", "It isn't an altermagnet, since a translation takes one spin's atoms to the other's, which makes the two spins' bands the same at every k-point. None of the orders that were searched is one.", "The remaining notes are on the crystal's structure and ground state.", "The magnetic order is undecided, since the lowest states are too close to rank with confidence.", "An earlier run with moments ended about 43 meV per atom below the ground state that is given, in a state of the electrons that the final runs didn't find again. So the crystal's energy is probably too high by about that, and the differences between its magnetic orders are in doubt.", "The ground state leaves out spin–orbit coupling, which would change its few states at the Fermi level.", "A further run with spin–orbit coupling ended with markedly other moments than the ground state's, which may or may not be the coupling's doing."]}}